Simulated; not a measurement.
{"step": "TiCl* + H* → Ti* + HCl*", "face": "C49-TiSi₂(021)", "about": "Part of a network of reactions for the thermal atomic layer deposition of TiSi2 on itself. The slab was cut from the crystal at rev-vdW-DF2's lattice (a = 3.537, b = 13.585, c = 3.572 Å), and is 8.6 Å thick, with its lowest 56% of atoms held and Si outermost. In rev-vdW-DF2 it had the lowest surface energy, by only 0.1%, of 34 endings of 9 low-index faces that aren't polar, each in its smallest cell, at chemical potentials midway between those of the film's equilibria with its two neighbouring solids. In rev-vdW-DF2's tests of this slab with Cl, CO and an adatom, a finer k-mesh than the energies' moved an energy of adsorption by up to 0.010 eV (0.7%), a wider cell (where the site was the same) by 0.01 eV (0.8%), and more held layers by 0.04 eV (3.3%), where the percentages are of those energies' mean size. By rev-vdW-DF2's static energies this ending would take up more Si even at the film's Si-poor limit, so a lone fragment here binds to a face that would probably be partly covered. The solid TiSi2 of a cycle's reactions is the usual form, against which this one's static energy is -0.015 eV an atom in rev-vdW-DF2. The film is taken to be this form of the crystal, though it may grow in another, or be amorphous.", "method": "Plane-wave PAW DFT in our DFT code. rev-vdW-DF2 made the structures and vibrations, from starts that learned potentials proposed, and r²SCAN+rVV10, optB88-vdW and RPBE are single points on those structures. optB88-vdW is close kin to rev-vdW-DF2, so their agreement shows little, and RPBE has no dispersion, so it binds large fragments too weakly. A star marks what is adsorbed. Each fragment is alone in its cell on a clean face, where a film that grows is crowded and rough. Energies are electronic, with no zero-point energy unless they say so. The slab is Ti30Si60, with its lowest 50 atoms held, in a cell of 1.36 nm² by 25 Å, with a dipole correction. Its k-mesh is 2×2 shifted for structures and 3×3 for energies, which are extrapolated from a Gaussian smearing of 0.2 eV. Each energy had a search for lower electronic states. rev-vdW-DF2's also tested for a magnet, and the other methods have spin only where it found one. Wavenumbers are with the slab held still, so by the reduced mass the stretch of a bond to one of its atoms is too low, by up to about half where that atom is much the lighter. Reactants and products are each at their lowest found, and apart, from runs that aren't among those timed here. Atoms count as bonded within 1.22 times the sum of their covalent radii plus 0.1 Å, and hollows of different stacking aren't told apart.", "search": "The learned potential PET-MAD began 18 scans and 40 guesses with the bonds half made, and refined the lowest, which it also tried at 24 other places. Another learned potential climbed from 32 copies of the lowest tops. DFT tried 2 of the lowest paths, and a lower one may exist. Moves between sites and conformers are taken to be faster than the step. One calculator jumped between all these structures, which is the likely cause of any warning on its trajectory's energy.", "known_errors": ["Against 15 barriers of small molecules on Ru, Rh, Ir and NiAl, derived from measurements (three are those of functionals that match molecular beams, one of them RPBE), the mean absolute error was 0.41 eV (46% of the mean size) in rev-vdW-DF2, 0.50 (55%) in r²SCAN+rVV10, 0.35 (39%) in optB88-vdW and 0.16 (18%) in RPBE. On average rev-vdW-DF2 put the 7 from the gas 0.56 eV (77%) too low, the 5 splittings on the surface 0.29 eV (31%) too low and the 3 recombinations 0.28 eV (22%) too high. In rev-vdW-DF2, 29 differences between them of over 0.2 eV (0.87 on average) were 58% off, and 86% had the right sign. So rev-vdW-DF2 missed our pass mark (0.2 eV and 25%, with differences under 50% off and 85% right in sign). RPBE met it. Trends between faces are barely tested. No measured case had a halogen, a precursor or a large ligand, or was on Mo or a silicide.", "In all 26 whole reactions that were checked against tabulated enthalpies (of metal halides, carbonyls and RuO₄), all four methods put the way from the gaseous precursor to the film too far uphill, by a mean 1.6 to 1.9 eV a molecule (47% to 57% of the mean size). Their spread doesn't show this error, and how it's shared among the steps is unknown.", "A random 162 steps were searched again on PET-MAD alone, about three times as hard and from another seed. In rev-vdW-DF2 its top was over 0.1 eV lower (about 14% of a typical barrier) in 24, and that much higher in 11. Only 10 of the lower ones were converged saddles that lead to the products, and those were at most 0.5 eV lower.", "As a test of the program alone, VASP made r²SCAN+rVV10 single points on the same structures for 1099 steps of smaller fragments without spin. Its barriers differed from our DFT code's by a mean 0.004 eV (0.6% of their mean size), and by at most 0.03."], "outcome": "The top is a saddle that was converged on DFT's forces, with a negative curvature along its mode. DFT relaxations from its two sides gave the structures before and after it. Those could stop at 0.05 eV/Å, so either may be a shelf and no true minimum.", "top_above_the_reactants_eV": {"rev-vdW-DF2": 2.52, "r²SCAN+rVV10": 2.73, "optB88-vdW": 2.57, "RPBE": 2.55, "range": "0.21 eV, 8% of their mean size (0.21 eV without RPBE)"}, "reaction_energy_eV": {"rev-vdW-DF2": 2.34, "r²SCAN+rVV10": 2.53, "optB88-vdW": 2.37, "RPBE": 2.19, "range": "0.34 eV, 14% of their mean size (0.19 eV without RPBE)", "signs": "agree"}, "rates": {"about": "By transition-state theory, at kT/h over the highest in free energy of the top and the two sides, with no tunnelling, diffusion or count of equivalent paths. Where two fragments meet, a constant is per site, and is to be multiplied by both coverages. The adsorbate's atoms vibrate harmonically on a rigid slab, with imaginary modes and those under 50 cm⁻¹ raised to that, which understates the entropy of what is loosely bound.", "°C": [200, 300, 400], "forward": {"rev-vdW-DF2_zero_point_change_to_the_top_eV": -0.1, "rev-vdW-DF2_prefactor_over_the_top_at_300_°C_per_s": "1.0e+13", "log10_rate_constant_per_s": {"rev-vdW-DF2": [-12.8, -8.3, -5.0], "r²SCAN+rVV10": [-15.0, -10.1, -6.6], "optB88-vdW": [-13.3, -8.6, -5.4], "RPBE": [-13.1, -8.5, -5.2], "range": [2.2, 1.8, 1.6], "range_without_RPBE": [2.2, 1.8, 1.6]}}, "backward": {"rev-vdW-DF2_zero_point_change_to_the_top_eV": -0.1, "rev-vdW-DF2_prefactor_over_the_top_at_300_°C_per_s": "1.9e+12", "log10_rate_constant_per_s": {"rev-vdW-DF2": [11.3, 11.5, 11.7], "r²SCAN+rVV10": [11.2, 11.4, 11.6], "optB88-vdW": [11.2, 11.4, 11.6], "RPBE": [9.5, 10.0, 10.4], "range": [1.8, 1.5, 1.3], "range_without_RPBE": [0.1, 0.1, 0.1]}}}, "in_rev-vdW-DF2": {"apart": {"TiCl*": "Ti to 4 Si and 2 Ti", "H*": "H to 1 Si", "Ti*": "Ti to 4 Si and 2 Ti", "HCl*": "no bond to the slab"}, "along_the_path": {"before": {"eV_against_the_top_on_the_structures_mesh": -2.48, "parting_Ti1–Cl2_Å": 2.22, "forming_Cl2–H3_Å": 5.76, "bonded": "Ti to 4 Si and 2 Ti; H to 1 Si"}, "top": {"eV_against_the_top_on_the_structures_mesh": 0.0, "parting_Ti1–Cl2_Å": 3.54, "forming_Cl2–H3_Å": 1.63, "bonded": "Ti to 4 Si and 2 Ti; H to 1 Si"}, "after": {"eV_against_the_top_on_the_structures_mesh": -0.23, "parting_Ti1–Cl2_Å": 4.21, "forming_Cl2–H3_Å": 1.32, "bonded": "Ti to 4 Si and 2 Ti"}}, "at_the_top": {"bonds_to_the_slab_Å": {"Ti1–Si(s)": [2.45, 2.5, 2.54, 2.84], "Ti1–Ti(s)": [2.74, 2.83], "H3–Si(s)": [1.83]}, "own_bonds_Å": {"Cl2–H3": 1.63}, "bader_charge_e": 0.54, "bader_charges_e": {"Ti1": 0.99, "Cl2": -0.52, "H3": 0.07}, "work_function_eV": {"clean": 4.95, "with_it": 4.93}, "d_band_centre_of_the_bonded_atoms_when_clean_eV": 1.01, "largest_move_of_a_slab_atom_Å": 0.21, "wavenumbers_cm-1": "840i 43 79 162 180 215 238 556 798", "structure_Å": "Ti1 0.00 0.00 0.55; Cl2 2.41 -2.08 2.11; H3 3.01 -3.17 1.06; Si(s) -0.40 -0.32 -1.94; Ti(s) 2.17 -0.18 -1.11; Ti(s) -0.58 2.23 -1.10; Si(s) 0.42 -2.25 -0.32; Si(s) -2.35 0.26 -0.24; Si(s) 1.79 2.16 0.09; Si(s) 3.07 -4.40 -0.30"}}, "run_times": ["a search for a fragment's poses with the learned potential PET-MAD (92 atoms): 155 s on 16 vCPUs (AMD EPYC).", "a search for a step's saddles with the learned potential PET-MAD (93 atoms): 1,608 s on 16 vCPUs (Intel Xeon).", "rev-vdW-DF2 search for a saddle and its ends in our DFT code, with the learned potential PET-MAD choosing the steps (93 atoms): 878 s on 16 vCPUs (AMD EPYC).", "rev-vdW-DF2 relaxation of a slab in our DFT code (90 atoms): 52 s on 16 vCPUs (Intel Xeon).", "rev-vdW-DF2 single point on a slab in our DFT code, with a search for lower electronic states, 3 runs (90 to 93 atoms): 31 to 567 s each on 16 vCPUs (AMD EPYC, Intel Xeon).", "r²SCAN+rVV10 single point on a slab in our DFT code, with a search for lower electronic states, 2 runs (90 to 93 atoms): 119 to 154 s each on 16 vCPUs (AMD EPYC, Intel Xeon).", "optB88-vdW single point on a slab in our DFT code, with a search for lower electronic states, 2 runs (90 to 93 atoms): 33 to 59 s each on 16 vCPUs (AMD EPYC, Intel Xeon).", "RPBE single point on a slab in our DFT code, with a search for lower electronic states, 2 runs (90 to 93 atoms): 44 to 45 s each on 16 vCPUs (AMD EPYC, Intel Xeon).", "searches for saddles and their ends with a learned potential, and not DFT (93 atoms): 35 s on one shared H100.", "rev-vdW-DF2 force constants of an adsorbate by finite differences in our DFT code (93 atoms): 179 s on 16 vCPUs (AMD EPYC)."]}